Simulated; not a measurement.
{"step": "SiHOC(CH3)(CHC(CH3)(O))* → acac* + SiH*", "abbreviations": {"acac": "acetylacetonate, C5H7O2"}, "face": "Ir(211)", "about": "Part of a network of reactions for the thermal atomic layer deposition of Ir on itself. The slab was cut from the crystal at rev-vdW-DF2's lattice (a = 3.859 Å), and is 8.5 Å thick, with its lowest 50% of atoms held. It has (111) terraces three atoms wide, between (100) steps. In rev-vdW-DF2's tests of this slab with Cl, CO and an adatom, a finer k-mesh than the energies' moved an energy of adsorption by up to 0.008 eV (0.4%), a wider cell (where the site was the same) by 0.009 eV (0.5%), and more held layers by 0.02 eV (1.2%), where the percentages are of those energies' mean size.", "method": "Plane-wave PAW DFT in our DFT code. rev-vdW-DF2 made the structures and vibrations, from starts that learned potentials proposed, and r²SCAN+rVV10, optB88-vdW and RPBE are single points on those structures. optB88-vdW is close kin to rev-vdW-DF2, so their agreement shows little, and RPBE has no dispersion, so it binds large fragments too weakly. A star marks what is adsorbed. Each fragment is alone in its cell on a clean face, where a film that grows is crowded and rough. Energies are electronic, with no zero-point energy unless they say so. The slab is Ir72, with its lowest 36 atoms held, in a cell of 1.09 nm² by 27.5 Å, with a dipole correction. Its k-mesh is 2×2 shifted for structures and 3×3 shifted for energies, which are extrapolated from a Gaussian smearing of 0.2 eV. Each energy had a search for lower electronic states. rev-vdW-DF2's also tested for a magnet, and the other methods have spin only where it found one. Wavenumbers are with the slab held still, so by the reduced mass the stretch of a bond to one of its atoms is too low, by up to about half where that atom is much the lighter. Reactants and products are each at their lowest found, and apart, from runs that aren't among those timed here. Atoms count as bonded within 1.22 times the sum of their covalent radii plus 0.1 Å, and hollows of different stacking aren't told apart.", "search": "The learned potential PET-MAD began 18 scans and 40 guesses with the bonds half made, and refined the lowest, which it also tried at 24 other places. Another learned potential climbed from 32 copies of the lowest tops. DFT tried 4 of the lowest paths, and a lower one may exist. Moves between sites and conformers are taken to be faster than the step. One calculator jumped between all these structures, which is the likely cause of any warning on its trajectory's energy.", "known_errors": ["Against 15 barriers of small molecules on Ru, Rh, Ir and NiAl, derived from measurements (three are those of functionals that match molecular beams, one of them RPBE), the mean absolute error was 0.41 eV (46% of the mean size) in rev-vdW-DF2, 0.50 (55%) in r²SCAN+rVV10, 0.35 (39%) in optB88-vdW and 0.16 (18%) in RPBE. On average rev-vdW-DF2 put the 7 from the gas 0.56 eV (77%) too low, the 5 splittings on the surface 0.29 eV (31%) too low and the 3 recombinations 0.28 eV (22%) too high. In rev-vdW-DF2, 29 differences between them of over 0.2 eV (0.87 on average) were 58% off, and 86% had the right sign. So rev-vdW-DF2 missed our pass mark (0.2 eV and 25%, with differences under 50% off and 85% right in sign). RPBE met it. Trends between faces are barely tested. No measured case had a halogen, a precursor or a large ligand, or was on Mo or a silicide.", "A random 162 steps were searched again on PET-MAD alone, about three times as hard and from another seed. In rev-vdW-DF2 its top was over 0.1 eV lower (about 14% of a typical barrier) in 24, and that much higher in 11. Only 10 of the lower ones were converged saddles that lead to the products, and those were at most 0.5 eV lower.", "As a test of the program alone, VASP made r²SCAN+rVV10 single points on the same structures for 1099 steps of smaller fragments without spin. Its barriers differed from our DFT code's by a mean 0.004 eV (0.6% of their mean size), and by at most 0.03."], "outcome": "The top is a saddle that was converged on DFT's forces, with a negative curvature along its mode. DFT relaxations from its two sides gave the structures before and after it. Those could stop at 0.05 eV/Å, so either may be a shelf and no true minimum.", "top_above_the_reactants_eV": {"rev-vdW-DF2": 0.52, "r²SCAN+rVV10": 0.56, "optB88-vdW": 0.57, "RPBE": 0.51, "range": "0.06 eV, 11% of their mean size (0.05 eV without RPBE)"}, "reaction_energy_eV": {"rev-vdW-DF2": -0.57, "r²SCAN+rVV10": -0.69, "optB88-vdW": -0.43, "RPBE": -0.79, "range": "0.36 eV, 58% of their mean size (0.26 eV without RPBE)", "signs": "agree"}, "rates": {"about": "By transition-state theory, at kT/h over the highest in free energy of the top and the two sides, with no tunnelling, diffusion or count of equivalent paths. Where two fragments meet, a constant is per site, and is to be multiplied by both coverages. The adsorbate's atoms vibrate harmonically on a rigid slab, with imaginary modes and those under 50 cm⁻¹ raised to that, which understates the entropy of what is loosely bound.", "°C": [200, 300, 400], "forward": {"rev-vdW-DF2_zero_point_change_to_the_top_eV": -0.05, "rev-vdW-DF2_prefactor_over_the_top_at_300_°C_per_s": "1.0e+13", "log10_rate_constant_per_s": {"rev-vdW-DF2": [8.0, 8.9, 9.6], "r²SCAN+rVV10": [7.5, 8.5, 9.2], "optB88-vdW": [7.4, 8.4, 9.2], "RPBE": [8.1, 9.0, 9.6], "range": [0.7, 0.6, 0.4], "range_without_RPBE": [0.6, 0.5, 0.4]}}, "backward": {"rev-vdW-DF2_zero_point_change_to_the_top_eV": -0.01, "rev-vdW-DF2_prefactor_over_the_top_at_300_°C_per_s": "6.1e+12", "log10_rate_constant_per_s": {"rev-vdW-DF2": [1.3, 3.3, 4.7], "r²SCAN+rVV10": [-0.4, 1.9, 3.5], "optB88-vdW": [2.2, 4.1, 5.4], "RPBE": [-1.0, 1.4, 3.1], "range": [3.2, 2.7, 2.3], "range_without_RPBE": [2.6, 2.2, 1.9]}}}, "in_rev-vdW-DF2": {"apart": {"SiHOC(CH3)(CHC(CH3)(O))*": "O to 1 Ir; C to 1 Ir (×2); Si to 2 Ir", "acac*": "C to 1 Ir (×2); O to 1 Ir (×2)", "SiH*": "Si to 5 Ir"}, "along_the_path": {"before": {"eV_against_the_top_on_the_structures_mesh": -0.51, "parting_O14–Si15_Å": 1.68, "bonded": "O to 1 Ir; C to 1 Ir (×2); Si to 2 Ir"}, "top": {"eV_against_the_top_on_the_structures_mesh": 0.0, "parting_O14–Si15_Å": 2.16, "bonded": "C to 1 Ir (×2); O to 1 Ir; Si to 4 Ir"}, "after": {"eV_against_the_top_on_the_structures_mesh": -0.37, "parting_O14–Si15_Å": 3.41, "bonded": "C to 1 Ir (×2); O to 1 Ir; Si to 5 Ir"}}, "at_the_top": {"bonds_to_the_slab_Å": {"C5–Ir(s)": [2.21], "O6–Ir(s)": [2.04], "C7–Ir(s)": [2.15], "Si15–Ir(s)": [2.36, 2.39, 2.76, 2.83]}, "own_bonds_Å": {"C1–C5": 1.51, "C5–O6": 1.36, "C5–C7": 1.46, "C7–C9": 1.47, "C9–C10": 1.5, "C9–O14": 1.26, "O14–Si15": 2.16, "Si15–H16": 1.49}, "bader_charge_e": 0.44, "bader_charges_e": {"C1": 0.03, "C5": 0.53, "O6": -0.98, "C7": -0.13, "C9": 0.84, "C10": -0.0, "O14": -1.18, "Si15": 1.66}, "work_function_eV": {"clean": 5.53, "with_it": 4.77}, "d_band_centre_of_the_bonded_atoms_when_clean_eV": -2.01, "largest_move_of_a_slab_atom_Å": 0.11, "wavenumbers_cm-1": "196i 69 75 100 114 125 177 180 211 220 235 313 339 353 371 441 469 505 538 571 599 741 776 853 872 964 981 995 1001 1116 1230 1244 1334 1347 1355 1383 1397 1413 1422 1476 2141 2922 2928 2988 2991 3006 3031 3049", "structure_Å": "C1 0.00 0.00 2.76; H2 -0.12 0.27 3.82; H3 -1.00 -0.01 2.30; H4 0.43 -1.01 2.70; C5 0.88 1.03 2.10; O6 0.31 2.26 1.96; C7 2.32 0.80 2.10; H8 2.61 -0.19 2.49; C9 3.44 1.74 2.12; C10 3.21 3.18 2.45; H11 2.36 3.58 1.88; H12 4.12 3.77 2.27; H13 2.93 3.25 3.51; O14 4.63 1.34 1.97; Si15 5.65 -0.18 0.83; H16 6.63 -0.08 1.95; Ir(s) 1.63 0.59 0.07; Ir(s) -0.48 2.37 0.09; Ir(s) 7.29 -1.03 -1.31; Ir(s) 5.19 0.73 -1.32; Ir(s) 3.69 -1.17 -0.02; Ir(s) 5.83 -2.81 0.02"}}, "run_times": ["a search for a fragment's poses with the learned potential PET-MAD (88 atoms): 1,337 s on 16 vCPUs (Intel Xeon).", "a search for a step's saddles with the learned potential PET-MAD (88 atoms): 929 s on 16 vCPUs (Intel Xeon).", "rev-vdW-DF2 search for a saddle and its ends in our DFT code, with the learned potential PET-MAD choosing the steps, 2 runs (88 atoms): 778 to 1,340 s each on 16 vCPUs (AMD EPYC).", "rev-vdW-DF2 relaxation of a slab in our DFT code (72 atoms): 37 s on 16 vCPUs (AMD EPYC).", "rev-vdW-DF2 single point on a slab in our DFT code, with a search for lower electronic states, 3 runs (72 to 88 atoms): 43 to 625 s each on 16 vCPUs (AMD EPYC).", "r²SCAN+rVV10 single point on a slab in our DFT code, with a search for lower electronic states, 2 runs (72 to 88 atoms): 242 to 302 s each on 16 vCPUs (AMD EPYC).", "optB88-vdW single point on a slab in our DFT code, with a search for lower electronic states, 2 runs (72 to 88 atoms): 71 to 76 s each on 16 vCPUs (AMD EPYC).", "RPBE single point on a slab in our DFT code, with a search for lower electronic states, 2 runs (72 to 88 atoms): 53 to 80 s each on 16 vCPUs (AMD EPYC, Intel Xeon).", "searches for saddles and their ends with a learned potential, and not DFT (88 atoms): 28 s on one shared H100.", "rev-vdW-DF2 force constants of an adsorbate by finite differences in our DFT code, 3 runs (88 atoms): 604 to 954 s each on 16 vCPUs (AMD EPYC, Intel Xeon)."]}